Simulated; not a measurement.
{"material": "amorphous Bi₅₅Pb₄₅ oxide", "nominal_atomic_percent": {"Bi": 24.18, "O": 56.04, "Pb": 19.78}, "how_its_cells_were_made": "The learned potential PET-MAD-S 1.6 cooled 6 melts of about 99 atoms (starting temperature 4100 to 4400 K) at 90 to 97 K/ps, with its pressure corrected to DFT's, to 45% of their starting temperature, and then to 300 K in a few ps. VASP, in r²SCAN+rVV10 without spin, then relaxed each glass's atoms and volume at 0 K. Springs kept the hot anions from pairing. So fast a quench leaves more disorder than a real glass has, and the composition may really crystallise or unmix.", "cell": "Number 4 of 6. One cell's values scatter about the glass's.", "atoms_in_the_cell": {"Bi": 24, "O": 56, "Pb": 20}, "structure": {"method": "A learned potential's quench, last relaxed in r²SCAN+rVV10 by our DFT code.", "cubic_cell_side_angstrom": 12.967, "positions_angstrom": {"Bi": [[2.78, 0.12, 2.99], [3.76, 8.01, 6.04], [9.89, 4.51, 8.27], [2.0, 8.07, 3.05], [12.48, 3.62, 10.49], [8.94, 9.99, 11.45], [7.69, 7.2, 8.68], [10.86, 9.17, 4.03], [0.79, 1.47, 0.25], [12.15, 4.5, 1.33], [10.88, 7.84, 0.86], [1.48, 8.11, 12.06], [12.34, 11.84, 11.18], [7.08, 0.78, 3.75], [2.63, 4.07, 11.71], [10.18, 9.63, 8.04], [1.6, 4.72, 3.92], [5.07, 10.65, 3.74], [9.75, 1.14, 12.66], [3.64, 0.78, 11.09], [1.0, 0.72, 8.48], [7.06, 2.21, 7.05], [9.44, 5.01, 4.34], [1.95, 9.76, 9.25]], "O": [[10.64, 9.83, 0.48], [1.7, 12.89, 6.68], [11.81, 3.65, 8.18], [9.6, 7.3, 12.3], [1.81, 12.63, 0.95], [10.58, 6.68, 4.69], [1.64, 3.25, 10.04], [9.09, 10.38, 4.61], [9.56, 11.52, 7.32], [0.82, 0.49, 11.32], [5.52, 0.87, 6.97], [4.27, 2.78, 10.63], [7.97, 0.2, 5.58], [1.18, 11.94, 3.62], [0.28, 9.14, 3.54], [12.47, 7.58, 12.52], [3.83, 11.5, 2.13], [0.11, 5.59, 10.29], [0.53, 3.83, 12.54], [10.63, 4.01, 3.02], [5.8, 8.06, 9.04], [0.49, 3.43, 2.55], [3.59, 9.1, 10.47], [5.8, 0.41, 10.85], [3.6, 5.51, 9.59], [7.21, 6.14, 10.52], [8.85, 8.59, 9.71], [10.96, 0.73, 11.02], [8.58, 12.2, 12.42], [3.04, 9.65, 4.97], [4.19, 12.37, 4.6], [1.13, 10.12, 11.37], [1.92, 9.21, 0.93], [6.69, 11.9, 3.01], [3.01, 0.52, 9.07], [2.75, 2.21, 12.77], [8.27, 9.01, 7.24], [6.09, 3.34, 8.57], [0.92, 6.23, 2.64], [2.39, 6.83, 4.96], [0.1, 4.72, 5.37], [6.71, 10.29, 11.35], [10.55, 6.42, 7.86], [10.05, 11.12, 9.95], [10.93, 12.94, 0.98], [8.04, 1.32, 8.69], [2.54, 8.28, 7.63], [11.45, 9.31, 5.99], [8.93, 0.79, 2.81], [11.27, 11.21, 3.38], [0.93, 8.01, 9.72], [12.93, 11.91, 9.14], [10.08, 3.87, 5.97], [10.26, 5.0, 10.44], [6.12, 10.4, 5.74], [11.21, 2.67, 0.75]], "Pb": [[3.83, 3.46, 8.51], [7.17, 11.75, 7.25], [3.06, 10.95, 0.06], [7.61, 8.87, 5.18], [5.37, 10.17, 9.6], [12.96, 10.97, 1.84], [12.09, 2.9, 6.05], [9.36, 11.43, 1.87], [12.15, 6.85, 6.25], [11.42, 7.15, 10.28], [0.95, 10.71, 5.46], [10.13, 12.31, 5.27], [11.12, 1.61, 2.78], [4.93, 6.9, 10.78], [6.83, 2.37, 10.45], [6.39, 12.09, 12.64], [3.89, 12.27, 6.89], [10.17, 0.28, 8.84], [8.64, 5.34, 11.96], [1.62, 6.15, 8.56]]}}, "density": {"method": "The volume that VASP's r²SCAN+rVV10 gave after the learned potential's quench.", "known_error": "It was 4% from the measured density (root mean square) in 45 oxide glasses and dense films.", "caution": "Some of these results are doubtful; see the notes after them.", "g_per_cm3": 7.66, "notes_on_the_results": {"caution": ["In this cell, 12% of the volume lies over 2.2 Å from any atom, where another cell of this glass has 4%. Such holes can put the density, the conductivity and the dielectric constants far under a dense film's."]}}, "thermal_conductivity": {"method": "Calculated by the harmonic theory of Allen and Feldman, in r²SCAN+rVV10 without spin, by our plane-wave PAW DFT code. That relaxed the cell's atoms again at its volume, to 0.003 eV/Å, and found its force constants by perturbation theory, at 500 eV and Γ. They were interpolated to 4×4×4 wavevectors, with the long-ranged forces of the Born charges. A mode's diffusivity sums its couplings to the others by the heat flux, and we gave that sum's delta function a Gaussian's standard deviation of 0.59 meV, which is four spacings of the lower half of the modes. The modes have Bose–Einstein statistics, and the structure is frozen at every temperature. Anharmonicity, the long free paths of sound waves, any electrons' heat and a film's interfaces are left out.", "known_error": "It usually reads low, and it failed its check on films. For about 55 bulk oxide glasses at room temperature, it gave a median 0.8 of the measured value, and 0.65 to 1.1 for eight in ten. About a quarter of those were measured as diffusivities, which we multiplied by our own heat capacities. For 19 oxide and nitride films the median was 0.8 too, but that range was 0.5 to 1.6, and it predicted the changes between one laboratory's films no better than assuming none. In–Zn and In–Ga–Zn oxides read 0.45 to 0.75, and no oxide of Hf or Zr could be checked. Other temperatures are nearly unchecked, and the cold values can be much lower still, as Si₃N₄'s was at 100 K.", "cautions": ["Some of these results are doubtful; see the notes after them."], "at_300_k_w_per_m_k": 0.329, "along_x_y_and_z_at_300_k_w_per_m_k": [0.337, 0.282, 0.369], "by_temperature_w_per_m_k": {"100 K": 0.199, "150 K": 0.251, "200 K": 0.288, "250 K": 0.313, "300 K": 0.329, "400 K": 0.349, "500 K": 0.36, "600 K": 0.366}, "notes_on_the_results": {"cautions": ["In this cell, some interpolated modes away from Γ are imaginary, and are left out."]}}, "dielectric_response": {"method": "Perturbation theory in r²SCAN+rVV10 by our DFT code, on a shifted 2×2×2 mesh, with the ions' part from the harmonic modes at Γ. One soft mode can dominate that part in a cell.", "known_error": "These weren't themselves checked against measurements. In 356 oxide cells both constants were a median 2% above those of a method in VASP, whose static constant erred by about 25% against measured oxides. That one was 1.6 to 1.8 times too high for five of nine films with much La or Zr, and only 0.4 to 0.6 of the four highest measured constants, those of Nb₂O₅, SrTa₂O₆, LaLuO₃ and a bismuth borate.", "electronic_dielectric_constant": 4.76, "static_dielectric_constant": 27.7, "mean_born_charges_e": {"Bi": 3.48, "O": -2.48, "Pb": 2.78}}, "run_times": ["r²SCAN+rVV10 relaxation, perturbation theory with a field and Allen–Feldman sums in our DFT code (100 atoms): 2,484 s on 16 vCPUs (AMD EPYC)."]}